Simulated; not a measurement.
{"material": "amorphous Hf₀.₈La₀.₂O₁.₉ on Si₃Ge", "family": "amorphous insulators on silicon, germanium and other cubic channels", "design": {"channel": "Si3Ge", "host": "Hf", "guest": "La", "share": 0.2, "nitrogen": 0}, "what": "one periodic stack of amorphous Hf₀.₈La₀.₂O₁.₉ and Si₃Ge(001), with two interfaces", "formula": "Hf32La8Ge24O92Si64", "method": "A stack is periodic, with two abrupt interfaces on Si₃Ge(001), and has no native oxide, interlayer, hydrogen or fixed charge. The insulator has just enough extra anions to take the electrons of the faces' cut bonds. The channel is an unstrained, ordered cell of eight atoms, and not a random alloy. The insulator was melted and quenched between the faces by the learned potential PET-MAD, with every mass set to 25 u, under restraints that keep the channel whole, its back bonds free of anions, the anions apart and the film unpolarised. Then r²SCAN relaxed it for up to about eight steps at one k-point, with the channel's inner planes held, and lined up the two sides by the potentials at their atoms. The insulator's edges are medians over 6 cells of the glass alone, which PET-MAD quenched and r²SCAN relaxed. They are from PBE0 with 1/ε∞ of exact exchange, in one snapshot of PET-MAD's zero-point and 300 K vibrations. The channel's edges are HSE06's at r²SCAN's lattice, with the valence edge raised as spin–orbit coupling raises r²SCAN's. The code is our DFT code, but for the channel's lattice and spin–orbit shift and the glass's ε∞, which are VASP's.", "check_against_measurements": {"summary": "This method failed its check, against internal photoemission from one group on 12 channels and photoemission from seven groups on silicon. Between channels, a change in the insulator's conduction edge over the channel's valence edge was 0.68 eV off (root mean square), where 0.5 was allowed and predicting no change gives 0.70. A change of insulator was 0.69 eV off for electrons, against 0.64, and 0.87 for holes, against 0.92. Without silica, both were about twice as far off as predicting no change. Against internal photoemission, the conduction edges of insulators other than silica lay 0.5 eV too low on silicon, on average, and 0.5 eV too high on germanium. Barriers for holes were 0.7 eV too high on average, and Al₂O₃'s and HfO₂'s on silicon 0.9 to 2.3 eV too high. Nine of the alloy channels weren't compared, SiGe among them. The channel's gap, which the barrier for electrons subtracts, is unchecked, as are the density, the permittivity and the bonds.", "properties": {}}, "caveats": ["The potential feels no long-range field, and it sets where the ions near the interface end up, and so the interface's dipole. Melting eight pairs again in r²SCAN moved their mean barriers by up to 0.7 eV, and the standard errors leave that out.", "A stack has a gap if r²SCAN gives it over 0.3 eV at its one k-point. The others are averaged in, and the mean is unsound if they are the majority.", "By our own rule, a cell is partly crystallised if its cations' strongest Bragg peak is over half a perfect crystal's. Glassy ones have 0.15 to 0.4 of it, and some lie between.", "The hybrid's gaps of these glasses can miss those of real films by about 2 eV either way. Silica's is 9.9 eV against a measured 8.9 (Afanas'ev and Stesmans, 2000)."], "against_photoemission": "This very pair wasn't compared. In the check's HfO₂ on Si, the insulator's conduction edge over the channel's valence edge is 0.65 eV below the median of 3 series of measurements (whose values span 0.1 eV), and the barrier for holes is 1.12 eV above the median of 6 series of measurements (whose values span 0.6 eV). In the check's Hf₀.₉Si₀.₁O₂ on Si, the insulator's conduction edge over the channel's valence edge is 0.25 eV below one group's measured value, and the barrier for holes is 0.63 eV above one group's measured value. This design may miss by another amount.", "this_stack": {"electron_barrier_ev": 1.82, "hole_barrier_ev": 3.484, "r2scan_gap_at_one_k_point_ev": 1.117}, "mean_of_all_stacks": {"electron_barrier_ev": 1.893, "hole_barrier_ev": 3.417, "percent_with_a_gap": 90.0}, "partly_crystallised": false, "strongest_bragg_peak_of_the_cations": 0.272, "mean_atom_of_the_channel_faces": {"bonds_to_insulator_anions": 2.062, "bonds_to_insulator_cations": 0.0, "bonds_along_the_face": 0.0, "share_with_under_four_bonds": 0.0}, "largest_force_left_ev_angstrom": 0.789, "quench_ps": 13.8, "structure_from_learned_potential": {"lattice_angstrom": [[10.99, 0.0, 0.0], [0.0, 10.99, 0.0], [0.0, 0.0, 32.098]], "sites_fractional": [["Si", 0.0272, 0.0119, 0.4291], ["Si", 0.2351, 0.2123, 0.4282], ["Si", 0.9846, 0.4876, 0.4343], ["Si", 0.2853, 0.7691, 0.4306], ["Si", 0.4871, 0.9754, 0.4297], ["Si", 0.7903, 0.2712, 0.4316], ["Si", 0.5274, 0.5255, 0.427], ["Si", 0.7341, 0.7248, 0.4286], ["Ge", 0.1285, 0.3729, 0.391], ["Si", 0.3813, 0.1174, 0.3858], ["Ge", 0.1325, 0.8673, 0.3877], ["Si", 0.3858, 0.6308, 0.3854], ["Ge", 0.632, 0.3688, 0.3894], ["Si", 0.8871, 0.1267, 0.3874], ["Ge", 0.6275, 0.8693, 0.3866], ["Si", 0.8814, 0.6233, 0.3876], ["Si", 0.0037, 0.2533, 0.3434], ["Ge", 0.2515, 0.9984, 0.3421], ["Si", 0.0018, 0.7488, 0.3439], ["Ge", 0.2522, 0.502, 0.3449], ["Si", 0.502, 0.2491, 0.3443], ["Ge", 0.7534, 0.0036, 0.3445], ["Si", 0.5026, 0.7522, 0.3412], ["Ge", 0.7529, 0.4996, 0.3433], ["Si", 0.1236, 0.1264, 0.2996], ["Si", 0.3764, 0.3736, 0.2996], ["Si", 0.1236, 0.6264, 0.2996], ["Si", 0.3764, 0.8736, 0.2996], ["Si", 0.6236, 0.1264, 0.2996], ["Si", 0.8764, 0.3736, 0.2996], ["Si", 0.6236, 0.6264, 0.2996], ["Si", 0.8764, 0.8736, 0.2996], ["Si", 0.9986, 0.0014, 0.2577], ["Si", 0.2514, 0.2486, 0.2577], ["Si", 0.9986, 0.5014, 0.2577], ["Si", 0.2514, 0.7486, 0.2577], ["Si", 0.4986, 0.0014, 0.2577], ["Si", 0.7514, 0.2486, 0.2577], ["Si", 0.4986, 0.5014, 0.2577], ["Si", 0.7514, 0.7486, 0.2577], ["Ge", 0.1236, 0.3736, 0.2149], ["Si", 0.3764, 0.1264, 0.2149], ["Ge", 0.1236, 0.8736, 0.2149], ["Si", 0.3764, 0.6264, 0.2149], ["Ge", 0.6236, 0.3736, 0.2149], ["Si", 0.8764, 0.1264, 0.2149], ["Ge", 0.6236, 0.8736, 0.2149], ["Si", 0.8764, 0.6264, 0.2149], ["Si", 0.9986, 0.2486, 0.1712], ["Ge", 0.2514, 0.0014, 0.1712], ["Si", 0.9986, 0.7486, 0.1712], ["Ge", 0.2514, 0.5014, 0.1712], ["Si", 0.4986, 0.2486, 0.1712], ["Ge", 0.7514, 0.0014, 0.1712], ["Si", 0.4986, 0.7486, 0.1712], ["Ge", 0.7514, 0.5014, 0.1712], ["Si", 0.1236, 0.1264, 0.1284], ["Si", 0.3764, 0.3736, 0.1284], ["Si", 0.1236, 0.6264, 0.1284], ["Si", 0.3764, 0.8736, 0.1284], ["Si", 0.6236, 0.1264, 0.1284], ["Si", 0.8764, 0.3736, 0.1284], ["Si", 0.6236, 0.6264, 0.1284], ["Si", 0.8764, 0.8736, 0.1284], ["Si", 0.0046, 0.0006, 0.0858], ["Si", 0.2478, 0.2502, 0.0858], ["Si", 0.9991, 0.5062, 0.0854], ["Si", 0.2502, 0.7504, 0.0854], ["Si", 0.4991, 0.0047, 0.0857], ["Si", 0.7526, 0.2445, 0.0886], ["Si", 0.4994, 0.5044, 0.0872], ["Si", 0.7462, 0.7519, 0.0869], ["Ge", 0.1249, 0.3796, 0.0413], ["Si", 0.3703, 0.126, 0.0433], ["Ge", 0.1074, 0.8565, 0.0418], ["Si", 0.3913, 0.6395, 0.0429], ["Ge", 0.614, 0.3582, 0.0496], ["Si", 0.8849, 0.137, 0.0447], ["Ge", 0.6244, 0.877, 0.0422], ["Si", 0.8745, 0.636, 0.0445], ["Si", 0.9728, 0.2828, 0.9995], ["Ge", 0.2514, 0.9828, 0.0015], ["Si", 0.9432, 0.7545, 0.9874], ["Ge", 0.2877, 0.488, 0.003], ["Si", 0.4838, 0.2589, 0.001], ["Ge", 0.7829, 0.9891, 0.0029], ["Si", 0.4809, 0.7888, 0.9947], ["Ge", 0.7507, 0.4813, 0.0111], ["O", 0.2476, 0.5278, 0.8694], ["Hf", 0.6444, 0.7859, 0.6772], ["Hf", 0.3865, 0.3635, 0.5065], ["O", 0.5589, 0.0296, 0.4699], ["Hf", 0.6528, 0.1142, 0.5138], ["Hf", 0.1148, 0.1454, 0.9103], ["O", 0.5285, 0.2505, 0.5234], ["O", 0.8118, 0.7316, 0.5586], ["O", 0.0376, 0.251, 0.7203], ["Hf", 0.8533, 0.902, 0.9121], ["La", 0.4149, 0.4495, 0.9043], ["O", 0.8814, 0.9171, 0.6188], ["O", 0.5609, 0.1934, 0.965], ["O", 0.3826, 0.8764, 0.4444], ["O", 0.5191, 0.0006, 0.7831], ["O", 0.0985, 0.8108, 0.8051], ["O", 0.2578, 0.0049, 0.746], ["O", 0.6338, 0.6208, 0.4416], ["O", 0.5505, 0.7491, 0.953], ["Hf", 0.8853, 0.3794, 0.9132], ["Hf", 0.6746, 0.6184, 0.5734], ["O", 0.7384, 0.0153, 0.95], ["Hf", 0.6797, 0.9118, 0.7675], ["Hf", 0.8881, 0.8562, 0.5141], ["O", 0.1739, 0.5166, 0.7124], ["O", 0.7213, 0.1062, 0.7692], ["O", 0.5058, 0.2609, 0.8811], ["O", 0.8553, 0.901, 0.7934], ["O", 0.5181, 0.2214, 0.6222], ["O", 0.0685, 0.5398, 0.5731], ["La", 0.8433, 0.6808, 0.8331], ["O", 0.7362, 0.7823, 0.8858], ["O", 0.4871, 0.0289, 0.885], ["O", 0.8362, 0.6901, 0.6489], ["Hf", 0.0148, 0.9055, 0.7636], ["O", 0.7617, 0.2158, 0.4774], ["Hf", 0.5453, 0.1879, 0.7723], ["O", 0.62, 0.3439, 0.7873], ["O", 0.7435, 0.0166, 0.8734], ["O", 0.2461, 0.2703, 0.8885], ["Hf", 0.7656, 0.0428, 0.6026], ["O", 0.1278, 0.1164, 0.4411], ["O", 0.9529, 0.4519, 0.6784], ["O", 0.3527, 0.0871, 0.6588], ["Hf", 0.4024, 0.2602, 0.6724], ["O", 0.8513, 0.5198, 0.5963], ["O", 0.4664, 0.5232, 0.7359], ["Hf", 0.9332, 0.8377, 0.6734], ["O", 0.3727, 0.1894, 0.7993], ["O", 0.4595, 0.4766, 0.4684], ["O", 0.8033, 0.0025, 0.5372], ["O", 0.2342, 0.7042, 0.4725], ["O", 0.6304, 0.9684, 0.6448], ["O", 0.3351, 0.8535, 0.8229], ["O", 0.8818, 0.3833, 0.4487], ["La", 0.5041, 0.8148, 0.8674], ["Hf", 0.4852, 0.0343, 0.6175], ["O", 0.8678, 0.3845, 0.9822], ["O", 0.2166, 0.0452, 0.8664], ["Hf", 0.1617, 0.87, 0.8593], ["O", 0.9797, 0.951, 0.4717], ["O", 0.6604, 0.5067, 0.9667], ["O", 0.5911, 0.7259, 0.6201], ["Hf", 0.1427, 0.6364, 0.9166], ["O", 0.0666, 0.697, 0.9692], ["Hf", 0.7834, 0.5089, 0.6586], ["O", 0.9969, 0.2768, 0.8717], ["O", 0.2604, 0.2664, 0.7109], ["O", 0.6894, 0.4593, 0.5387], ["Hf", 0.592, 0.3365, 0.5789], ["O", 0.0716, 0.7617, 0.6389], ["O", 0.7882, 0.7792, 0.4715], ["O", 0.1981, 0.061, 0.9563], ["O", 0.0078, 0.2405, 0.9526], ["Hf", 0.1761, 0.1825, 0.7607], ["O", 0.0387, 0.4841, 0.9075], ["Hf", 0.6844, 0.6365, 0.9247], ["O", 0.9222, 0.9081, 0.9799], ["Hf", 0.4184, 0.7302, 0.5922], ["Hf", 0.6431, 0.4851, 0.7484], ["O", 0.2748, 0.6389, 0.5699], ["Hf", 0.1183, 0.4146, 0.8502], ["La", 0.8331, 0.1986, 0.7082], ["O", 0.7745, 0.8818, 0.7089], ["O", 0.2977, 0.7556, 0.7277], ["La", 0.9921, 0.5512, 0.7504], ["O", 0.731, 0.3863, 0.705], ["O", 0.2264, 0.4418, 0.5255], ["O", 0.8304, 0.7271, 0.9545], ["O", 0.7634, 0.2527, 0.8951], ["O", 0.0346, 0.0812, 0.7843], ["O", 0.633, 0.7869, 0.8075], ["O", 0.5915, 0.0367, 0.5678], ["Hf", 0.3783, 0.8853, 0.765], ["O", 0.009, 0.7784, 0.8868], ["O", 0.0132, 0.535, 0.821], ["La", 0.8778, 0.3872, 0.5371], ["O", 0.3284, 0.4339, 0.6543], ["O", 0.0436, 0.9612, 0.7005], ["O", 0.3741, 0.8849, 0.983], ["O", 0.4117, 0.3986, 0.5707], ["O", 0.1381, 0.3362, 0.6188], ["O", 0.9778, 0.7475, 0.7296], ["La", 0.2365, 0.8892, 0.6702], ["Hf", 0.9622, 0.6767, 0.5947], ["O", 0.743, 0.2293, 0.5652], ["O", 0.7837, 0.5644, 0.7759], ["O", 0.5379, 0.8414, 0.7238], ["O", 0.153, 0.3193, 0.7986], ["O", 0.6352, 0.473, 0.6195], ["O", 0.3693, 0.9017, 0.6015], ["O", 0.799, 0.525, 0.8909], ["O", 0.0354, 0.7584, 0.5393], ["O", 0.3953, 0.3686, 0.9822], ["O", 0.9871, 0.0208, 0.8894], ["O", 0.6726, 0.6147, 0.6975], ["O", 0.2998, 0.2483, 0.4716], ["Hf", 0.2456, 0.4588, 0.591], ["O", 0.8212, 0.1624, 0.643], ["Hf", 0.1213, 0.3672, 0.6796], ["Hf", 0.3702, 0.1532, 0.8601], ["Hf", 0.15, 0.6194, 0.5186], ["O", 0.5251, 0.6697, 0.5465], ["O", 0.5443, 0.605, 0.8856], ["O", 0.5264, 0.224, 0.7137], ["La", 0.8681, 0.1308, 0.834], ["Hf", 0.6288, 0.1342, 0.9096], ["O", 0.2682, 0.5475, 0.9523], ["Hf", 0.3377, 0.589, 0.7012], ["O", 0.3596, 0.6943, 0.6508], ["O", 0.2571, 0.7694, 0.8969], ["O", 0.0191, 0.5377, 0.4813]]}, "structure_after_r2scan": {"lattice_angstrom": [[10.99, 0.0, 0.0], [0.0, 10.99, 0.0], [0.0, 0.0, 32.098]], "sites_fractional": [["Si", 0.0266, 0.0214, 0.4285], ["Si", 0.2346, 0.2206, 0.4277], ["Si", 0.9804, 0.4884, 0.4322], ["Si", 0.2787, 0.772, 0.4266], ["Si", 0.4772, 0.9773, 0.4271], ["Si", 0.7799, 0.2751, 0.4287], ["Si", 0.5226, 0.5318, 0.4266], ["Si", 0.7305, 0.7272, 0.4255], ["Ge", 0.1266, 0.3763, 0.3904], ["Si", 0.3764, 0.1221, 0.385], ["Ge", 0.1262, 0.8733, 0.3868], ["Si", 0.3834, 0.6337, 0.3839], ["Ge", 0.6227, 0.3724, 0.3889], ["Si", 0.8832, 0.1298, 0.3873], ["Ge", 0.6227, 0.8729, 0.3857], ["Si", 0.8798, 0.6263, 0.3865], ["Si", 0.0027, 0.2537, 0.343], ["Ge", 0.2505, 0.9995, 0.3413], ["Si", 0.001, 0.75, 0.3429], ["Ge", 0.2521, 0.5026, 0.3439], ["Si", 0.5001, 0.2489, 0.3433], ["Ge", 0.7531, 0.0041, 0.3437], ["Si", 0.5024, 0.7526, 0.3401], ["Ge", 0.7515, 0.4993, 0.343], ["Si", 0.1236, 0.1264, 0.2996], ["Si", 0.3764, 0.3736, 0.2996], ["Si", 0.1236, 0.6264, 0.2996], ["Si", 0.3764, 0.8736, 0.2996], ["Si", 0.6236, 0.1264, 0.2996], ["Si", 0.8764, 0.3736, 0.2996], ["Si", 0.6236, 0.6264, 0.2996], ["Si", 0.8764, 0.8736, 0.2996], ["Si", 0.9986, 0.0014, 0.2577], ["Si", 0.2514, 0.2486, 0.2577], ["Si", 0.9986, 0.5014, 0.2577], ["Si", 0.2514, 0.7486, 0.2577], ["Si", 0.4986, 0.0014, 0.2577], ["Si", 0.7514, 0.2486, 0.2577], ["Si", 0.4986, 0.5014, 0.2577], ["Si", 0.7514, 0.7486, 0.2577], ["Ge", 0.1236, 0.3736, 0.2149], ["Si", 0.3764, 0.1264, 0.2149], ["Ge", 0.1236, 0.8736, 0.2149], ["Si", 0.3764, 0.6264, 0.2149], ["Ge", 0.6236, 0.3736, 0.2149], ["Si", 0.8764, 0.1264, 0.2149], ["Ge", 0.6236, 0.8736, 0.2149], ["Si", 0.8764, 0.6264, 0.2149], ["Si", 0.9986, 0.2486, 0.1712], ["Ge", 0.2514, 0.0014, 0.1712], ["Si", 0.9986, 0.7486, 0.1712], ["Ge", 0.2514, 0.5014, 0.1712], ["Si", 0.4986, 0.2486, 0.1712], ["Ge", 0.7514, 0.0014, 0.1712], ["Si", 0.4986, 0.7486, 0.1712], ["Ge", 0.7514, 0.5014, 0.1712], ["Si", 0.1236, 0.1264, 0.1284], ["Si", 0.3764, 0.3736, 0.1284], ["Si", 0.1236, 0.6264, 0.1284], ["Si", 0.3764, 0.8736, 0.1284], ["Si", 0.6236, 0.1264, 0.1284], ["Si", 0.8764, 0.3736, 0.1284], ["Si", 0.6236, 0.6264, 0.1284], ["Si", 0.8764, 0.8736, 0.1284], ["Si", 0.0065, 0.9965, 0.0854], ["Si", 0.2468, 0.2485, 0.086], ["Si", 0.9997, 0.5045, 0.0849], ["Si", 0.2498, 0.7497, 0.0852], ["Si", 0.4987, 0.003, 0.0861], ["Si", 0.7532, 0.243, 0.0892], ["Si", 0.4996, 0.5037, 0.0872], ["Si", 0.7482, 0.7484, 0.0866], ["Ge", 0.1211, 0.3732, 0.0405], ["Si", 0.3659, 0.1201, 0.0438], ["Ge", 0.1025, 0.8482, 0.0402], ["Si", 0.3879, 0.6349, 0.0421], ["Ge", 0.612, 0.3538, 0.0505], ["Si", 0.8817, 0.1306, 0.0449], ["Ge", 0.62, 0.8704, 0.0428], ["Si", 0.8736, 0.6311, 0.0425], ["Si", 0.9681, 0.2742, 0.9993], ["Ge", 0.2486, 0.9756, 0.0024], ["Si", 0.9378, 0.7473, 0.9849], ["Ge", 0.2823, 0.4819, 0.0036], ["Si", 0.4797, 0.2542, 0.0037], ["Ge", 0.7739, 0.984, 0.0046], ["Si", 0.4776, 0.7833, 0.9944], ["Ge", 0.7477, 0.4749, 0.012], ["O", 0.2398, 0.4971, 0.8669], ["Hf", 0.66, 0.7798, 0.6724], ["Hf", 0.3803, 0.3792, 0.508], ["O", 0.5455, 0.036, 0.4674], ["Hf", 0.6358, 0.1227, 0.5106], ["Hf", 0.0983, 0.1166, 0.9103], ["O", 0.5172, 0.2612, 0.5245], ["O", 0.8036, 0.7387, 0.5537], ["O", 0.0271, 0.2649, 0.7175], ["Hf", 0.8181, 0.8937, 0.9135], ["La", 0.4047, 0.4313, 0.9059], ["O", 0.8893, 0.9242, 0.6031], ["O", 0.5557, 0.1878, 0.9675], ["O", 0.374, 0.8784, 0.4427], ["O", 0.5078, 0.0138, 0.7595], ["O", 0.0773, 0.7976, 0.7961], ["O", 0.2484, 0.9905, 0.746], ["O", 0.6338, 0.6222, 0.4406], ["O", 0.5481, 0.7474, 0.9519], ["Hf", 0.8791, 0.355, 0.9133], ["Hf", 0.6759, 0.6248, 0.5735], ["O", 0.7153, 0.0029, 0.9521], ["Hf", 0.6673, 0.9113, 0.7625], ["Hf", 0.878, 0.8661, 0.5108], ["O", 0.1904, 0.5133, 0.7162], ["O", 0.7156, 0.0994, 0.7738], ["O", 0.4865, 0.2436, 0.8861], ["O", 0.8309, 0.878, 0.7924], ["O", 0.5073, 0.2201, 0.6212], ["O", 0.0874, 0.575, 0.5776], ["La", 0.8678, 0.6304, 0.8411], ["O", 0.7279, 0.7594, 0.8807], ["O", 0.4679, 0.0117, 0.887], ["O", 0.8306, 0.7142, 0.6418], ["Hf", 0.9807, 0.8946, 0.7584], ["O", 0.7466, 0.2308, 0.4761], ["Hf", 0.5513, 0.195, 0.7725], ["O", 0.6416, 0.347, 0.7854], ["O", 0.7139, 0.0002, 0.8742], ["O", 0.227, 0.2451, 0.89], ["Hf", 0.7616, 0.0488, 0.5956], ["O", 0.1293, 0.123, 0.4414], ["O", 0.9768, 0.4821, 0.6747], ["O", 0.3668, 0.0723, 0.6633], ["Hf", 0.4042, 0.2514, 0.6744], ["O", 0.8596, 0.5344, 0.5917], ["O", 0.4878, 0.5292, 0.7291], ["Hf", 0.93, 0.8741, 0.6634], ["O", 0.4025, 0.1845, 0.8066], ["O", 0.4526, 0.4893, 0.4687], ["O", 0.786, 0.0135, 0.53], ["O", 0.2195, 0.702, 0.466], ["O", 0.6391, 0.954, 0.6373], ["O", 0.3244, 0.8392, 0.8171], ["O", 0.8739, 0.3859, 0.4446], ["La", 0.4848, 0.797, 0.8685], ["Hf", 0.4868, 0.0293, 0.6174], ["O", 0.8631, 0.3755, 0.9814], ["O", 0.1958, 0.0182, 0.8645], ["Hf", 0.1659, 0.8409, 0.8501], ["O", 0.9774, 0.9626, 0.4712], ["O", 0.6517, 0.5054, 0.9694], ["O", 0.5732, 0.7032, 0.624], ["Hf", 0.1389, 0.6176, 0.9118], ["O", 0.0556, 0.6917, 0.9616], ["Hf", 0.8038, 0.5153, 0.6553], ["O", 0.9845, 0.2515, 0.8706], ["O", 0.2497, 0.2443, 0.7078], ["O", 0.6775, 0.4674, 0.5386], ["Hf", 0.5857, 0.3419, 0.5805], ["O", 0.0701, 0.7925, 0.6338], ["O", 0.7865, 0.7884, 0.467], ["O", 0.1879, 0.0429, 0.9558], ["O", 0.0, 0.2269, 0.9521], ["Hf", 0.149, 0.1558, 0.7528], ["O", 0.0224, 0.4708, 0.8993], ["Hf", 0.6733, 0.6238, 0.9243], ["O", 0.9063, 0.9004, 0.9798], ["Hf", 0.4161, 0.7333, 0.587], ["Hf", 0.6613, 0.4835, 0.7447], ["O", 0.2893, 0.6599, 0.5533], ["Hf", 0.1149, 0.3787, 0.847], ["La", 0.8349, 0.1843, 0.7092], ["O", 0.7813, 0.9027, 0.7063], ["O", 0.3157, 0.7562, 0.7177], ["La", 0.9938, 0.5695, 0.7439], ["O", 0.7627, 0.3891, 0.703], ["O", 0.2209, 0.4485, 0.529], ["O", 0.8232, 0.7212, 0.9504], ["O", 0.7508, 0.2343, 0.896], ["O", 0.9912, 0.075, 0.7746], ["O", 0.5643, 0.8113, 0.7997], ["O", 0.5802, 0.0468, 0.5653], ["Hf", 0.3922, 0.872, 0.7613], ["O", 0.029, 0.7327, 0.8755], ["O", 0.0188, 0.4898, 0.811], ["La", 0.859, 0.3894, 0.5296], ["O", 0.3358, 0.4195, 0.6588], ["O", 0.0346, 0.9889, 0.6961], ["O", 0.3709, 0.8791, 0.9825], ["O", 0.4199, 0.4301, 0.5719], ["O", 0.1468, 0.3599, 0.618], ["O", 0.9812, 0.7614, 0.7151], ["La", 0.2296, 0.8974, 0.6709], ["Hf", 0.9622, 0.7, 0.5901], ["O", 0.7374, 0.2334, 0.5648], ["O", 0.79, 0.5732, 0.7759], ["O", 0.5507, 0.8218, 0.7177], ["O", 0.1626, 0.2593, 0.8013], ["O", 0.6526, 0.4658, 0.6206], ["O", 0.3679, 0.8996, 0.6039], ["O", 0.7827, 0.4993, 0.8935], ["O", 0.027, 0.7656, 0.533], ["O", 0.3914, 0.3629, 0.9838], ["O", 0.9594, 0.9952, 0.8918], ["O", 0.7085, 0.6167, 0.697], ["O", 0.2995, 0.2651, 0.4702], ["Hf", 0.2519, 0.491, 0.5937], ["O", 0.8227, 0.1425, 0.643], ["Hf", 0.1322, 0.3735, 0.679], ["Hf", 0.3541, 0.1342, 0.8617], ["Hf", 0.1457, 0.6258, 0.5155], ["O", 0.5412, 0.6996, 0.5445], ["O", 0.5298, 0.5897, 0.8874], ["O", 0.5339, 0.2474, 0.7145], ["La", 0.85, 0.1095, 0.8352], ["Hf", 0.6092, 0.1225, 0.9116], ["O", 0.2558, 0.5303, 0.9517], ["Hf", 0.3484, 0.5813, 0.6963], ["O", 0.3259, 0.6476, 0.6361], ["O", 0.2633, 0.7448, 0.8906], ["O", 0.0129, 0.53, 0.4804]]}, "definitions": "The barrier for holes is the channel's valence edge less the insulator's, and that for electrons is the insulator's conduction edge less the channel's. By our own rule, the glass's valence edge passes over one filled level for every 20 anions, which in oxides usually puts it 0.2 to 0.7 eV under the highest, and with nitrogen can put it further. Its conduction edge passes over up to as many empty levels that are spread over fewer than ten atoms.", "run_times": ["r²SCAN and HSE06 on the channel's crystal in our DFT code (8 atoms): 120 s on 16 vCPUs (Intel Xeon).", "melt, quench and vibrations of the glass with PET-MAD, 6 runs (87 atoms): 775 to 842 s each on 4 vCPUs (Intel Xeon).", "r²SCAN relaxation of the glass in our DFT code, 6 runs (87 atoms): 113 to 552 s each on 16 vCPUs (AMD EPYC, Intel Xeon).", "levels of the glass in our DFT code, once with HSE06 and twice with dielectric-dependent PBE0, 6 runs (87 atoms): 281 to 565 s each on 16 vCPUs (AMD EPYC).", "melt and quench of the insulator on the channel with PET-MAD, 10 runs (220 atoms): 665 to 1,392 s each on 16 vCPUs (AMD EPYC, Intel Xeon).", "r²SCAN relaxation of the stack in our DFT code, 10 runs (220 atoms): 301 to 466 s each on 16 vCPUs (AMD EPYC, Intel Xeon)."]}